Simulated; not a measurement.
{"formula": "Sr2MgSb2", "space_group": "Cmc2_1", "property": "effective masses", "method": {"name": "r²SCAN+rVV10 without spin–orbit coupling or phonons, as the bare bands' conductivity masses, averaged over each edge's carriers at 300 K", "program": "The DFT code and BoltzTraP2 26.3.1", "known_error": "In our tests against HSE06 with spin–orbit coupling, r²SCAN's mean masses were 8% off for the electrons of 12 semiconductors and 13% off for the holes of nine, which were mostly too light."}, "notes": ["A carrier's mass is the harmonic mean over directions.", "The distance to the next band is the least at one k-point, among the states within 0.1 eV of the edge.", "Spin–orbit coupling on its heavy atoms can change the masses markedly.", "Coordinates of k are in the reciprocal axes of the conventional cell.", "The remaining notes are on the crystal's structure and ground state.", "Without spin–orbit coupling, a narrow gap in r²SCAN+rVV10 of a compound of Sb, Te, Hg or Tl can be too wide as well as too narrow.", "With spin–orbit coupling a gap in r²SCAN+rVV10 is usually too narrow, so it needn't be nearer the real one than the gap without."], "values": {"electron_mass_mₑ": 0.32, "electron_masses_by_direction_mₑ": {"along a": 0.15, "along c": 0.71, "along b": 0.79}, "electron_density_of_states_mass_mₑ": 0.43, "effective_density_of_conduction_states_at_300_K_per_cm3": 7e+18, "conduction_bottom_at": "zone-boundary point k = (0, 1, 0)", "distance_to_the_next_conduction_band_eV": 0.96, "hole_mass_mₑ": 0.7, "hole_masses_by_direction_mₑ": {"along c": 0.52, "along b": 0.78, "along a": 0.95}, "hole_density_of_states_mass_mₑ": 1.2, "effective_density_of_valence_states_at_300_K_per_cm3": 3.2e+19, "valence_top_at": "near k = (0.04, 0.11, 0)", "distance_to_the_next_valence_band_eV": 0.0}, "structure": {"cell": {"a": 4.766, "b": 17.834, "c": 7.938}, "sites": [["Sr", "4a", 0, 0.0293, 0], ["Sr", "4a", 0, 0.2027, 0.3264], ["Mg", "4a", 0, 0.4051, 0.1545], ["Sb", "4a", 0, 0.1713, 0.7423], ["Sb", "4a", 0, 0.4364, 0.7891]], "relaxed_in": "r²SCAN+rVV10", "starting_structure": "a calculated one, made by putting other elements into a structure from the Materials Project or the Crystallography Open Database and relaxing it with the learned potential PET-OMat"}, "ground_state": {"method": "r²SCAN+rVV10", "program": "dft", "energy_above_hull_meV_per_atom": 0, "magnetic_order": "none"}, "run_times": {"this_property": ["r²SCAN+rVV10 single point with band energies, 6 runs (10 atoms, 36 k-points): from 10 s (bands at 40 k-points) to 27 s (bands at 254 k-points) on 16 vCPUs (AMD EPYC), summing to 2.1 min.", "r²SCAN+rVV10 single point with band energies (10 atoms, 36 k-points, bands at 1 k-point): 13 s on 4 vCPUs (AMD EPYC).", "BoltzTraP2, band interpolation and Boltzmann transport (10 atoms, 5 bands, 641 irreducible k-points): 16 s on 4 vCPUs (AMD EPYC).", "Together these used 36 vCPU-minutes."]}}